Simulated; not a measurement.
{"title": "Ligand exchange on a hydrogen-ended face, on 4H-SiC(0001), with one H on each top Si atom: Ti(NMe₂)₄ binds at Si–H and loses NMe₂ as HNMe₂", "sort": "ligand exchange on a hydrogen-ended face", "process": "Steps of this sort occur in a precursor's half-cycle of atomic layer deposition. These molecules and this surface are one of many combinations that were calculated for comparison, and need not be a working process.", "equation": "Si–H* + Ti(NMe₂)₄ → Si–Ti(NMe₂)₃* + HNMe₂", "notation": "A star marks what is bound to the surface. NMe₂ is dimethylamido.", "surface": "4H-SiC(0001), with one H on each top Si atom", "molecules": ["Ti(NMe₂)₄, tetrakis(dimethylamido)titanium (TDMAT)", "HNMe₂, dimethylamine"], "series": [{"series": "on several surfaces: Ti(NMe₂)₄ binds at X–H and loses NMe₂ as HNMe₂", "what_changes": "the surface", "here": "4H-SiC(0001), with one H on each top Si atom"}, {"series": "on 4H-SiC(0001), with one H on each top Si atom: M(NMe₂)₄ binds at Si–H and loses NMe₂ as HNMe₂", "what_changes": "the central atom M", "here": "Ti"}, {"series": "on 4H-SiC(0001), with one H on each top Si atom: TiL₄ binds at Si–H and loses L as HL", "what_changes": "the ligand L", "here": "NMe₂"}], "method": {"slab": "The slab was cut from the bulk crystal, with 4 bilayers and an H-capped back. The lowest bilayer and its H are held. The cell has r²SCAN+rVV10's own lattice constants. It ends on a hexagonally stacked bilayer, which is one of this polytype's two sorts of terrace. For this record DFT relaxed all but the 36 held atoms of the slab's 120 (Si₄₈C₄₈H₂₄), in a periodic cell of 10.65 by 10.65 Å at 120° (0.98 nm²) that is 30 Å high. Any DFT that went into making the slab beforehand, as for its lattice constants, was done in our DFT code, another plane-wave PAW code.", "dft": "Plane-wave PAW DFT in VASP 6.6.1, with a cutoff of 500 eV, the Γ point alone, Gaussian smearing of 0.01 eV and a dipole correction. Each gas is one molecule in a box, at the same cutoff. The PAW datasets are VASP's C_GW_new, H_GW, N_GW_new, Si and Ti_sv_GW, whose projectors are applied in real space on slabs. Structures were converged on r²SCAN+rVV10's own forces, to 0.03 eV/Å unless a doubt says otherwise, by our optimiser, in which a learned potential only chooses the next point. Each energy is then a single point from a fresh start, with its total moment held at a whole number. Where a closed shell on a slab had orbitals that polarise easily, or a narrow gap, a start with opposed moments was tried too, and a triplet if that won, if the gap was narrow or, in r²SCAN+rVV10, if one atom had filled and empty levels close together. A molecule with a small gap was tried at other total moments. Other methods began from r²SCAN+rVV10's moments, and on a slab kept an open shell's total. The lowest state is given, and that search can miss a lower one. The values in HSE06-D3(BJ), rev-vdW-DF2 and RPBE are such single points on r²SCAN+rVV10's structures, and not those methods' own minima or saddles. RPBE has no dispersion term, so can put a state that dispersion binds, as it does a large adsorbed molecule, far too high. Short launches in RPBE start each run, seed its spins, and print the charges of r²SCAN+rVV10's orbitals, which they then hold still. Their energies and forces, of which VASP can warn, aren't used.", "search": "Paths were searched with the potential PET-MAD (PET-MAD-S 1.6, learned from r²SCAN without spin), with D3(BJ) added. From 2 choices of reacting atoms it relaxed 336 poses with the bonds half made, tried to climb from 53 of them to saddles, and drove the bonds from 78 other starts, and found 3 paths, repeats included. A second learned potential made 113 further searches for saddles and relaxed 200 poses of the adsorbed gas. 3 of the lowest paths were then tried in DFT. The record gives one that runs downhill from the gas if there is one, and otherwise the lowest, preferring those without side reactions. Each saddle has a negative curvature in DFT, and was followed down on both sides. A lower path, or another reaction altogether, may exist. Any barrier between the gas and the path's start wasn't searched for in DFT.", "clusters": "A value “on a cluster” is the slab's in HSE06-D3(BJ), plus the named method's less HSE06-D3(BJ)'s on C11H34N4SiTi, which is cut from each structure around the reacting atoms, with H on its 9 cut bonds. A gas is its own cluster. Those runs are PySCF's, all-electron and scalar-relativistic (X2C), with density fitting and no counterpoise correction. The functionals are in x2c-TZVPPall with added diffuse functions, and the VV10 and rVV10 terms are evaluated on densities that were converged without them. Whatever the cluster leaves out, such as most of a molecule's binding by dispersion, stays the hybrid's. As a test of the cut, the change from r²SCAN+rVV10 to HSE06-D3(BJ) in the barrier differs by 0.00 eV between cluster and slab, or 0% of that value. In six other cases, ωB97M-V's values on a cluster lay a mean 0.07 eV (6%) from its values on the whole slab in our DFT code, mostly binding more, and 0.19 eV (25%) for one adsorption.", "zero_point_terms": "They are harmonic, from the vibrations of 18 atoms at and around the reacting bonds, with all the others held. Each is for r²SCAN+rVV10's own states, and needn't suit a method whose value is between others. None is given for a value whose free molecule isn't wholly among those atoms. DFT's are from central differences of 0.03 Å, which soften the turning of an X–H, so that a free H₂'s or HF's reads up to about 200i cm⁻¹. "}, "known_errors": ["This sort of step hasn't been checked against measurements. Where 17 of our saddles' energies from the gas were set against experiments, mostly for small molecules on silicon and metals, r²SCAN+rVV10 was off by 0.38 eV on average (70% of their mean size), and too low in 16. On the same structures the error was 0.30 eV (55%) in rev-vdW-DF2, 0.28 eV (51%) in RPBE. These checks, and any counts of repeated searches, are from calculations in our DFT code, another code. On our DFT code's structures for 81 cases, VASP's barriers and energies differed from that code's by a mean 0.016 eV in r²SCAN+rVV10 (1.4% of their mean size), by 0.009 eV or less in HSE06-D3(BJ) and RPBE (under 1%), and by 0.031 eV in rev-vdW-DF2 (3%). In the 38 quickest of 64 cases that were repeated whole, r²SCAN+rVV10's values differed by a median 0.013 eV (1%). But three of those searches ended with another path or site, and had values up to fourfold, or 1.5 eV, apart.", "In 97 random steps of this kind, searched with one potential, a second search with twice the tries found a path more than 0.1 eV lower, or one with no barrier, in 16, where barriers averaged 0.9 eV. Three slower ones hadn't ended, and neither search can find a mechanism that wasn't among its routes.", "In our DFT code, a finer k-mesh moved barriers and reaction energies by under 0.01 eV on average (under 1%), and by 0.17 eV at most.", "Energies are electronic ones, extrapolated to no smearing, with no zero-point, thermal or entropy terms and no spin–orbit coupling. They hold for this slab and coverage, and the slab's size wasn't varied for this case."], "doubts": ["Some of these results are doubtful; see the notes after them."], "reacting_bonds": {"site_and_mechanism": "at a SiH bonded to three C, with that group's own hydrogen", "bonds_to_form": ["H119–N132", "Ti121–Si95"], "bonds_to_break": ["Si95–H119"], "bonds_free_to_break_or_stay": ["Ti121–N132"]}, "outcome": "Two saddles were found on the path.", "values": [{"quantity": "barrier", "definition": "The energy of saddle 2 less that of the path's start. It's the path's largest rise from a minimum to a later saddle.", "eV": {"r²SCAN+rVV10": 1.91, "HSE06-D3(BJ)": 1.87, "rev-vdW-DF2": 1.88, "RPBE": 2.83, "ωB97M-V on a cluster": 2.03}, "agreement": "The slab's 3 methods with dispersion span 0.04 eV, or 2% of r²SCAN+rVV10's value.", "zero_point_term_to_add_eV": {"r²SCAN+rVV10": 0.1}}, {"quantity": "saddle's energy from the gas", "definition": "The energy of saddle 2 less that of the reactants apart. It's negative where the saddle lies below the gas's level.", "eV": {"r²SCAN+rVV10": 1.35, "HSE06-D3(BJ)": 1.1, "rev-vdW-DF2": 1.31, "RPBE": 3.12, "ωB97M-V on a cluster": 1.28}, "agreement": "The slab's 3 methods with dispersion agree on the sign, and span 0.25 eV, or 19% of r²SCAN+rVV10's value. RPBE, without dispersion, has the same sign as r²SCAN+rVV10."}, {"quantity": "reverse barrier", "definition": "The energy of saddle 2 less that of the path's end. It's the largest such rise on the way back from the path's end.", "eV": {"r²SCAN+rVV10": 1.1, "HSE06-D3(BJ)": 1.23, "rev-vdW-DF2": 1.06, "RPBE": 1.05, "ωB97M-V on a cluster": 1.28}, "agreement": "The slab's 3 methods with dispersion span 0.17 eV, or 15% of r²SCAN+rVV10's value.", "zero_point_term_to_add_eV": {"r²SCAN+rVV10": 0.0}}, {"quantity": "largest rise", "definition": "Each method's own largest rise from one state to a later one, between the reactants and the products, among the states that it calculated. In r²SCAN+rVV10 it's from the path's start to saddle 2.", "eV": {"r²SCAN+rVV10": 1.91, "HSE06-D3(BJ)": 1.87, "rev-vdW-DF2": 1.88, "RPBE": 3.12, "ωB97M-V on a cluster": 2.03}, "agreement": "The slab's 3 methods with dispersion span 0.04 eV, or 2% of r²SCAN+rVV10's value.", "zero_point_term_to_add_eV": {"r²SCAN+rVV10": 0.1}}, {"quantity": "adsorption energy", "definition": "The energy of the path's start less that of the reactants apart. It's negative where the gas binds, before it reacts. Only places near the reacting sites were searched.", "eV": {"r²SCAN+rVV10": -0.56, "HSE06-D3(BJ)": -0.77, "rev-vdW-DF2": -0.57, "RPBE": 0.29, "ωB97M-V on a cluster": -0.75}, "agreement": "The slab's 3 methods with dispersion agree on the sign, and span 0.21 eV, or 37% of r²SCAN+rVV10's value. RPBE, without dispersion, has the opposite sign to r²SCAN+rVV10."}, {"quantity": "reaction energy", "definition": "The energy of the products apart less that of the reactants apart. It's negative where the step releases energy. The surface after was relaxed from this path's end, and may not be in its lowest form.", "eV": {"r²SCAN+rVV10": 0.65, "HSE06-D3(BJ)": 0.25, "rev-vdW-DF2": 0.59, "RPBE": 1.63, "ωB97M-V on a cluster": 0.4}, "agreement": "The slab's 3 methods with dispersion agree on the sign, and span 0.40 eV, or 62% of r²SCAN+rVV10's value. RPBE, without dispersion, has the same sign as r²SCAN+rVV10."}, {"quantity": "reaction energy before anything leaves", "definition": "The energy of the path's end less that of the reactants apart.", "eV": {"r²SCAN+rVV10": 0.25, "HSE06-D3(BJ)": -0.13, "rev-vdW-DF2": 0.25, "RPBE": 2.08, "ωB97M-V on a cluster": 0.0}, "agreement": "The slab's 3 methods with dispersion disagree on the sign, and span 0.38 eV, or 152% of r²SCAN+rVV10's value. RPBE, without dispersion, has the same sign as r²SCAN+rVV10."}, {"quantity": "desorption energy of what leaves", "definition": "The energy of the products apart less that of the path's end. It includes the surface's relaxation afterwards, and no barrier to it was searched for.", "eV": {"r²SCAN+rVV10": 0.4, "HSE06-D3(BJ)": 0.38, "rev-vdW-DF2": 0.35, "RPBE": -0.45, "ωB97M-V on a cluster": 0.4}, "agreement": "The slab's 3 methods with dispersion agree on the sign, and span 0.05 eV, or 13% of r²SCAN+rVV10's value. RPBE, without dispersion, has the opposite sign to r²SCAN+rVV10.", "zero_point_term_to_add_eV": {"r²SCAN+rVV10": -0.04}}], "rate_constants": {"about": "log₁₀ of rates in s⁻¹ over one saddle at one site, by harmonic transition-state theory. Each takes its method's energies, and r²SCAN+rVV10's quantum vibrations of the atoms that the zero-point terms cover, with those under 50 cm⁻¹ raised to that. The spread is that of the methods with dispersion. It isn't the whole error, since tunnelling, other paths, anharmonic motion and the other atoms' entropy are left out. None is given where a barrier is too low for the theory, or from a molecule that the method binds by under 3kT. They haven't been checked against measurements, and aren't rates of growth or etching.", "tables": [{"of": "From the path's start over saddle 2. The molecule can desorb instead, so this doesn't rank gases by how readily they react.", "rates": [{"celsius": 100, "log10_per_second": {"r²SCAN+rVV10": -15.1, "HSE06-D3(BJ)": -14.5, "rev-vdW-DF2": -14.7, "RPBE": null, "ωB97M-V on a cluster": -16.6}, "spread_in_decades": 2.1}, {"celsius": 200, "log10_per_second": {"r²SCAN+rVV10": -9.3, "HSE06-D3(BJ)": -8.8, "rev-vdW-DF2": -9.0, "RPBE": null, "ωB97M-V on a cluster": -10.5}, "spread_in_decades": 1.7}, {"celsius": 300, "log10_per_second": {"r²SCAN+rVV10": -5.5, "HSE06-D3(BJ)": -5.1, "rev-vdW-DF2": -5.3, "RPBE": null, "ωB97M-V on a cluster": -6.6}, "spread_in_decades": 1.5}, {"celsius": 400, "log10_per_second": {"r²SCAN+rVV10": -2.9, "HSE06-D3(BJ)": -2.6, "rev-vdW-DF2": -2.7, "RPBE": null, "ωB97M-V on a cluster": -3.8}, "spread_in_decades": 1.2}]}, {"of": "Backwards from the path's end over saddle 2. The molecule can desorb instead, so this doesn't rank gases by how readily they react.", "rates": [{"celsius": 100, "log10_per_second": {"r²SCAN+rVV10": -3.0, "HSE06-D3(BJ)": -4.7, "rev-vdW-DF2": -2.4, "RPBE": null, "ωB97M-V on a cluster": -5.4}, "spread_in_decades": 3.0}, {"celsius": 200, "log10_per_second": {"r²SCAN+rVV10": 0.2, "HSE06-D3(BJ)": -1.2, "rev-vdW-DF2": 0.6, "RPBE": null, "ωB97M-V on a cluster": -1.7}, "spread_in_decades": 2.3}, {"celsius": 300, "log10_per_second": {"r²SCAN+rVV10": 2.2, "HSE06-D3(BJ)": 1.1, "rev-vdW-DF2": 2.6, "RPBE": null, "ωB97M-V on a cluster": 0.7}, "spread_in_decades": 1.9}, {"celsius": 400, "log10_per_second": {"r²SCAN+rVV10": 3.7, "HSE06-D3(BJ)": 2.7, "rev-vdW-DF2": 4.0, "RPBE": null, "ωB97M-V on a cluster": 2.4}, "spread_in_decades": 1.6}]}]}, "notes": ["Where two minima follow each other on the path, the saddle between them wasn't located. They can differ in conformation or in bonding.", "A separate search over sites and conformers found no product of this equation alone that lies more than 0.05 eV below this path's.", "HSE06-D3(BJ)'s exact exchange is on VASP's coarser grid (PRECFOCK = Fast). "], "states": {"about": "All of these are r²SCAN+rVV10's, unless a key names another method. An atom's number is its place in the cell, and a bonded neighbour is any atom within about 1.3 times the sum of the covalent radii, which at a saddle can be a mere contact. Energies count from the surface before the step, with any arriving gas far away. An imaginary wavenumber is from DFT's curvature along a direction that the optimiser's model gave, so its size is roughly a lower limit. Stiff vibrations are the harmonic ones above 1300 cm⁻¹, of the atoms around the reacting bonds alone. A slab's gap and edges are those of the whole thin slab at its k-points, surface states and underside included, so they aren't the material's own. Where a molecule has no bound empty level, its LUMO is a state of its box. The dipole is the whole cell's, and is positive where its positive end is on top. Bader's charges are from VASP's smooth valence density, in basins that critic2 found, and in tests lay up to 0.23 e from those of our DFT code (about 6% of Si's, and 10% of H's). ", "in_order": [{"state": "the surface before the step", "is": "a minimum", "lengths_Å": {"Si95–H119": 1.49}, "stiff_vibrations_per_cm": [2177], "bonded_neighbours_Å": {"Si95": "H119 1.49, C80 1.88, C83 1.88, C79 1.88", "H119": "Si95 1.49"}, "bader_charges_e": {"Si95": 2.73, "H119": -0.66}, "gap_eV": {"r²SCAN+rVV10": 2.84, "HSE06-D3(BJ)": 3.44}, "band_edges_from_the_vacuum_eV": {"r²SCAN+rVV10": {"highest_filled": -6.13, "lowest_empty": -3.29}, "HSE06-D3(BJ)": {"highest_filled": -6.52, "lowest_empty": -3.08}}, "dipole_e_Å": -1.04}, {"state": "the arriving gas", "is": "a molecule of TiC₈H₂₄N₄", "lengths_Å": {"Ti121–N132": 1.91}, "bonded_neighbours_Å": {"Ti121": "N150 1.91, N123 1.91, N132 1.91, N141 1.91", "N132": "C131 1.44, C133 1.45, Ti121 1.91"}, "bader_charges_e": {"Ti121": 2.04, "N132": -1.26}, "homo_lumo_gap_eV": {"r²SCAN+rVV10": 3.45, "HSE06-D3(BJ)": 4.54}}, {"state": "the path's start", "is": "a minimum", "energy_eV": -0.56, "lengths_Å": {"H119–N132": 3.08, "Ti121–Si95": 5.74, "Si95–H119": 1.49, "Ti121–N132": 1.93}, "bonded_neighbours_Å": {"Si95": "H119 1.49, C79 1.88, C83 1.88, C80 1.88", "H119": "Si95 1.49", "Ti121": "N141 1.90, N150 1.91, N123 1.92, N132 1.93", "N132": "C131 1.44, C133 1.45, Ti121 1.93"}, "bader_charges_e": {"Si95": 2.72, "H119": -0.65, "Ti121": 2.04, "N132": -1.27, "sum over the atoms from the gas": -0.01}, "gap_eV": {"r²SCAN+rVV10": 1.54, "HSE06-D3(BJ)": 2.36}, "dipole_e_Å": -1.01}, {"state": "saddle 1", "is": "a saddle", "energy_eV": 0.52, "lengths_Å": {"H119–N132": 1.29, "Ti121–Si95": 4.94, "Si95–H119": 1.98, "Ti121–N132": 2.09}, "angles_deg": {"Si95–H119–N132": 169, "Ti121–N132–H119": 127, "H119–Si95–Ti121": 13, "N132–Ti121–Si95": 28}, "imaginary_wavenumber_per_cm": 976, "bonded_neighbours_Å": {"Si95": "C79 1.94, C83 1.94, C80 1.95", "H119": "N132 1.29", "Ti121": "N141 1.88, N123 1.88, N150 1.90, N132 2.09", "N132": "H119 1.29, C131 1.47, C133 1.47, Ti121 2.09"}, "bader_charges_e": {"Si95": 1.75, "H119": 0.22, "Ti121": 2.02, "N132": -1.19}, "gap_eV": {"r²SCAN+rVV10": 2.0, "HSE06-D3(BJ)": 2.57}, "dipole_e_Å": -0.02}, {"state": "intermediate 1", "is": "a minimum", "energy_eV": 0.48, "lengths_Å": {"H119–N132": 1.11, "Ti121–Si95": 5.06, "Si95–H119": 2.31, "Ti121–N132": 2.13}}, {"state": "intermediate 2", "is": "a minimum", "energy_eV": 0.73, "lengths_Å": {"H119–N132": 1.03, "Ti121–Si95": 3.96, "Si95–H119": 2.83, "Ti121–N132": 2.16}}, {"state": "saddle 2", "is": "a saddle", "energy_eV": 1.35, "lengths_Å": {"H119–N132": 1.02, "Ti121–Si95": 3.35, "Si95–H119": 3.7, "Ti121–N132": 3.06}, "angles_deg": {"Si95–H119–N132": 124, "Ti121–N132–H119": 95, "H119–Si95–Ti121": 56, "N132–Ti121–Si95": 85}, "bonded_neighbours_Å": {"Si95": "C83 1.95, C80 1.95, C79 1.96", "H119": "N132 1.02", "Ti121": "N123 1.88, N141 1.89, N150 1.95", "N132": "H119 1.02, C133 1.46, C131 1.46"}, "bader_charges_e": {"Si95": 1.51, "H119": 0.43, "Ti121": 1.92, "N132": -1.18}, "gap_eV": {"r²SCAN+rVV10": 1.66, "HSE06-D3(BJ)": 2.53}, "dipole_e_Å": -0.26}, {"state": "the path's end", "is": "a minimum", "energy_eV": 0.25, "lengths_Å": {"H119–N132": 1.02, "Ti121–Si95": 2.9, "Si95–H119": 5.84, "Ti121–N132": 5.38}, "bonded_neighbours_Å": {"Si95": "C79 1.94, C83 1.94, C80 1.94, Ti121 2.90", "H119": "N132 1.02", "Ti121": "N141 1.89, N150 1.90, N123 1.90, Si95 2.90", "N132": "H119 1.02, C133 1.45, C131 1.45"}, "bader_charges_e": {"Si95": 1.53, "H119": 0.41, "Ti121": 1.9, "N132": -1.15}, "gap_eV": {"r²SCAN+rVV10": 2.71, "HSE06-D3(BJ)": 3.31}, "dipole_e_Å": -0.46}, {"state": "the surface after the step", "is": "a minimum", "lengths_Å": {"Ti121–Si95": 2.87}, "bonded_neighbours_Å": {"Si95": "C83 1.94, C80 1.94, C79 1.94, Ti121 2.87", "Ti121": "N123 1.90, N141 1.90, N150 1.90, Si95 2.87"}, "bader_charges_e": {"Si95": 1.55, "Ti121": 1.89}, "gap_eV": {"r²SCAN+rVV10": 2.74, "HSE06-D3(BJ)": 3.34}, "band_edges_from_the_vacuum_eV": {"r²SCAN+rVV10": {"highest_filled": -4.79, "lowest_empty": -2.05}, "HSE06-D3(BJ)": {"highest_filled": -5.22, "lowest_empty": -1.88}}, "dipole_e_Å": -0.36}, {"state": "the leaving gas", "is": "a molecule of C₂H₇N", "lengths_Å": {"H119–N132": 1.01}, "bonded_neighbours_Å": {"H119": "N132 1.01", "N132": "H119 1.01, C133 1.45, C131 1.45"}, "bader_charges_e": {"H119": 0.39, "N132": -1.14}, "homo_lumo_gap_eV": {"r²SCAN+rVV10": 5.13, "HSE06-D3(BJ)": 5.61}}]}, "structures": {"about": "Positions in Å of the reacting groups and the atoms that hold them, with the vacuum along +z. The slab is periodic in its plane, so two bonded atoms may be printed a cell apart. The minima and saddles are r²SCAN+rVV10's.", "the path's start": "C79 4.44 4.61 14.66; C80 4.44 7.69 14.66; C83 7.10 6.15 14.66; Si95 5.33 6.15 15.28; H119 5.34 6.13 16.77; Ti121 5.30 4.05 20.62; C122 7.98 3.23 19.66; N123 6.61 2.83 19.91; C124 6.43 1.41 19.73; H125 8.68 2.73 20.35; H126 8.30 2.97 18.64; H127 8.11 4.31 19.78; H128 6.69 1.09 18.71; H129 5.39 1.13 19.92; H130 7.07 0.83 20.42; C131 3.88 6.45 19.46; N132 5.12 5.80 19.82; C133 6.24 6.71 19.78; H134 3.95 6.91 18.46; H135 3.05 5.74 19.45; H136 3.63 7.26 20.17; H137 7.16 6.23 20.13; H138 6.06 7.59 20.42; H139 6.42 7.09 18.76; C140 3.11 2.83 19.43; N141 3.61 3.21 20.73; C142 2.73 2.84 21.81; H143 3.82 3.12 18.64; H144 2.15 3.32 19.19; H145 2.96 1.74 19.34; H146 3.16 3.16 22.76; H147 1.74 3.32 21.71; H148 2.56 1.76 21.85; C149 5.47 5.57 23.15; N150 5.87 4.38 22.42; C151 6.73 3.53 23.20; H152 6.35 6.16 23.46; H153 4.83 6.21 22.54; H154 4.92 5.31 24.07; H155 7.03 2.65 22.63; H156 7.65 4.06 23.52; H157 6.23 3.19 24.12", "saddle 1": "C79 4.44 4.61 14.66; C80 4.44 7.68 14.68; C83 7.10 6.15 14.67; Si95 5.33 6.13 15.47; H119 5.36 5.85 17.43; Ti121 5.47 4.33 20.06; C122 8.06 3.28 19.40; N123 6.66 2.95 19.61; C124 6.41 1.52 19.51; H125 8.70 2.77 20.14; H126 8.40 3.00 18.40; H127 8.22 4.36 19.51; H128 6.71 1.13 18.52; H129 5.35 1.31 19.65; H130 6.98 0.97 20.27; C131 4.13 6.70 18.93; N132 5.36 5.93 18.71; C133 6.52 6.81 18.92; H134 4.09 7.54 18.22; H135 3.25 6.07 18.76; H136 4.08 7.11 19.94; H137 7.44 6.30 18.65; H138 6.58 7.16 19.96; H139 6.44 7.69 18.27; C140 3.17 3.07 19.20; N141 3.77 3.61 20.40; C142 2.95 3.46 21.58; H143 3.84 3.19 18.34; H144 2.23 3.57 18.94; H145 2.97 1.99 19.29; H146 3.47 3.86 22.45; H147 1.99 3.99 21.47; H148 2.72 2.40 21.76; C149 5.30 6.03 22.37; N150 6.09 4.99 21.74; C151 7.26 4.65 22.51; H152 5.86 6.98 22.44; H153 4.38 6.22 21.82; H154 5.02 5.75 23.40; H155 7.81 3.84 22.03; H156 7.93 5.51 22.62; H157 6.98 4.32 23.52", "saddle 2": "C79 4.45 4.63 14.69; C80 4.44 7.68 14.68; C83 7.09 6.15 14.68; Si95 5.34 6.16 15.53; H119 6.85 8.71 17.76; Ti121 5.11 6.12 18.87; C122 6.49 3.69 18.96; N123 5.14 4.24 18.91; C124 4.16 3.20 19.12; H125 6.69 3.20 19.92; H126 6.64 2.96 18.16; H127 7.24 4.48 18.81; H128 4.37 2.33 18.47; H129 3.15 3.54 18.87; H130 4.17 2.84 20.16; C131 6.42 10.04 19.21; N132 6.76 8.69 18.77; C133 8.05 8.28 19.33; H134 7.23 10.76 19.02; H135 5.53 10.40 18.68; H136 6.21 10.05 20.28; H137 8.33 7.30 18.95; H138 7.97 8.21 20.41; H139 8.85 8.99 19.08; C140 2.13 6.18 19.24; N141 3.39 6.87 19.06; C142 3.20 8.31 19.17; H143 2.24 5.11 19.14; H144 1.40 6.51 18.49; H145 1.72 6.39 20.24; H146 4.12 8.84 18.92; H147 2.42 8.65 18.48; H148 2.89 8.59 20.19; C149 5.47 7.55 21.41; N150 5.96 6.45 20.59; C151 6.75 5.58 21.43; H152 6.30 8.06 21.92; H153 4.95 8.29 20.82; H154 4.79 7.19 22.19; H155 7.38 4.90 20.86; H156 7.42 6.18 22.07; H157 6.13 4.97 22.11", "the path's end": "C79 4.44 4.62 14.69; C80 4.44 7.68 14.69; C83 7.10 6.15 14.69; Si95 5.33 6.15 15.49; H119 4.49 11.18 18.34; Ti121 5.26 6.12 18.39; C122 6.28 3.84 20.08; N123 5.33 4.36 19.11; C124 4.24 3.43 18.94; H125 5.76 3.57 21.01; H126 6.76 2.93 19.70; H127 7.05 4.57 20.32; H128 4.61 2.44 18.63; H129 3.54 3.76 18.17; H130 3.69 3.30 19.88; C131 4.66 12.83 19.48; N132 4.90 11.42 19.24; C133 6.32 11.13 19.20; H134 5.23 13.50 18.80; H135 3.60 13.05 19.36; H136 4.96 13.08 20.51; H137 6.49 10.10 18.86; H138 6.73 11.23 20.21; H139 6.88 11.80 18.54; C140 2.38 6.29 19.38; N141 3.63 6.88 18.96; C142 3.60 8.33 19.08; H143 2.41 5.20 19.31; H144 1.55 6.64 18.75; H145 2.14 6.56 20.42; H146 4.53 8.78 18.74; H147 2.79 8.76 18.48; H148 3.44 8.64 20.12; C149 6.57 7.81 20.54; N150 6.65 7.01 19.33; C151 8.01 6.59 19.09; H152 7.26 8.66 20.50; H153 5.56 8.21 20.70; H154 6.84 7.21 21.42; H155 8.06 5.87 18.27; H156 8.65 7.44 18.81; H157 8.45 6.12 19.98"}, "notes_on_the_results": {"doubts": ["Another proposed path, which might be lower, came to nothing in DFT. The path has a hump, beyond which no minimum was found.", "In saddle 2 the molecule comes within 2.4 Å of its periodic image, so the values are those of a crowded layer.", "At saddle 2 none of the step's own bonds is clearly forming or breaking: each is either well beyond a bond's length or little changed by the unstable mode, in which H134 moves most. So it's either a very loose saddle or that of another motion on the way, such as a group's turning. Values that rest on it are this path's, and a better path may lie lower."]}, "run_times": ["search for the step's paths with the learned potential PET-MAD and D3(BJ), 2 runs (157 atoms): 15,836 to 20,300 s each on 16 vCPUs (AMD EPYC).", "first guesses at the step's saddles with the learned potential PET-MAD and D3(BJ), 2 runs (157 atoms): 949 to 1,136 s each on 16 vCPUs (AMD EPYC).", "searches for saddles and their ends with a learned potential, and not DFT, 4 runs (157 atoms): 30 to 167 s each on one shared H100.", "relaxations with a learned potential, and not DFT, 3 runs (147 to 157 atoms): 37 to 45 s each on one shared H100.", "checks of the proposed structures with the learned potential PET-MAD and D3(BJ), 3 runs (157 atoms): 30 to 66 s each on 8 vCPUs (AMD EPYC, Intel Xeon).", "search for the lowest product with the learned potential PET-MAD and D3(BJ) (157 atoms): 441 s on 16 vCPUs (Intel Xeon).", "single points of a molecule or a capped cluster in HSE06-D3(BJ), ωB97M-V, r²SCAN+rVV10, in a triple-zeta basis, in PySCF, 2 runs (10 to 14 atoms): 36 to 61 s each on 8 vCPUs (AMD EPYC).", "single points of a molecule or a capped cluster in HSE06-D3(BJ), ωB97M-V, r²SCAN+rVV10, in a triple-zeta basis, in PySCF, 6 runs (37 to 51 atoms): 556 to 947 s each on 16 vCPUs (AMD EPYC, Intel Xeon)."]}